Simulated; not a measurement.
{"formula": "LaPdGa4", "space_group": "Cmcm", "property": "Bader charges", "method": {"name": "r²SCAN, with Bader's analysis of the density", "program": "our DFT code", "known_error": "In our tests on over 100 crystals, our DFT code's and VASP's mean charges of an element differed by 0.01 e in the median, and by about 0.3 e at most, in perchlorates, where our DFT code's match a calculation with all the electrons."}, "notes": ["Sites are numbered by element in the order of the structure's list, and are given only where an element's atoms differ by 0.05 e or more.", "A Bader charge is not an oxidation state: in a salt it's usually smaller, and in an alloy it also counts how the atoms share the space.", "Our own script averages the atoms' charges, and gives any maximum of the density on a bond between two like atoms of a non-metal or metalloid to those atoms.", "Electrons between the atoms, as in an electride, count as an atom's unless the density has a maximum there."], "values": {"mean_charges_e": {"La": 1.41, "Pd": -1.02, "Ga": -0.1}, "charges_of_unlike_sites_e": {"Ga1": -0.33, "Ga2": -0.13, "Ga3": 0.04}, "mean_basin_volumes_Å3": {"La": 21.8, "Pd": 20.2, "Ga": 18.5}}, "structure": {"cell": {"a": 4.36, "b": 15.918, "c": 6.679}, "sites": [["La", "4c", 0, 0.3829, 0.25], ["Pd", "4c", 0, 0.7221, 0.25], ["Ga", "4a", 0, 0, 0], ["Ga", "4c", 0, 0.5687, 0.25], ["Ga", "8f", 0, 0.1808, 0.0544]], "relaxed_in": "r²SCAN", "starting_structure": "a calculated one from the Alexandria database"}, "ground_state": {"method": "r²SCAN", "program": "our DFT code", "energy_above_hull_meV_per_atom": 64, "magnetic_order": "none"}, "run_times": {"this_property": ["Our DFT code, r²SCAN single point with Bader charges (12 atoms, 384 k-points): 17 s on 16 vCPUs (AMD EPYC)."]}}